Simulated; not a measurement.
{"formula": "KGa3Cl8", "space_group": "C2/m", "property": "orbital make-up of the electronic states", "method": {"name": "r²SCAN+rVV10, with Löwdin's projections of the states", "program": "our DFT code", "known_error": "In our tests on 61 crystals, our DFT code and VASP agreed within 0.05 eV on a centre and 1 point on a share nine times in ten, but another choice of orbitals often changes a share by 10 to 60% of itself, and typically moves a centre by 0.1 eV, or by 0.3 for an early metal's d and 0.7 for a metal's p."}, "notes": ["Our DFT code projects the states on free atoms' orbitals, made orthogonal by Löwdin's method, and our own script averages over energy, so counts and shares are approximate.", "A shell's centre is the mean energy of the middle 80% of its filled states, over all its element's atoms, and its marks are the means around their 10% and 90% points. Its count includes its share of the bonds, so a formally empty shell has one too.", "Energies are from the valence-band top, and states are counted down to −17 eV. A shell may have gaps between its marks, so its centre is a mean and needn't be a level. Weight in a distant band can pull a mark far out, and the centre too.", "The shares of the highest filled and the lowest empty state are means over any states that are degenerate with them. Those within 0.3 eV can differ, since a flatter band nearby can outweigh that state.", "The rest of the states lies in shells that aren't named, such as most elements' outer s, or in no orbital, as between the atoms. Most metals' empty p shells aren't projected on, so their neighbours' counts and shares take in part of that weight.", "The remaining notes are on the crystal's structure and ground state.", "The gap of a halide in r²SCAN+rVV10 is typically 25 to 35% too narrow, by our tests."], "caution": "The crystal's structure or ground state is in some doubt; see the notes after the results.", "structure": {"cell": {"a": 9.857, "b": 7.133, "c": 9.919, "beta": 91.59}, "sites": [["K", "2a", 0, 0, 0], ["Ga", "2c", 0, 0, 0.5], ["Ga", "4i", 0.4263, 0, 0.7437], ["Cl", "4i", 0.3078, 0, 0.5556], ["Cl", "4i", 0.3187, 0, 0.9328], ["Cl", "8j", 0.0556, 0.2497, 0.7448]], "relaxed_in": "r²SCAN+rVV10", "starting_structure": "a calculated one from the Alexandria database"}, "values": {"filled_shells": {"K 3p": {"electrons_per_atom": 6.0, "centre_eV": -11.91, "lower_mark_eV": -12.0, "upper_mark_eV": -11.9}, "Ga 4s": {"electrons_per_atom": 1.2, "centre_eV": -4.54, "lower_mark_eV": -13.4, "upper_mark_eV": -0.1}, "Ga 4p": {"electrons_per_atom": 1.2, "centre_eV": null, "lower_mark_eV": null, "upper_mark_eV": -2.1}, "Cl 3p": {"electrons_per_atom": 5.4, "centre_eV": -1.92, "lower_mark_eV": -4.0, "upper_mark_eV": -0.9}}, "shares_within_0.3_eV_of_the_valence_band_top_percent": {"Cl 3p": 57, "Ga 4s": 41, "Ga 4p": 1, "the rest": 2}, "shares_within_0.3_eV_of_the_conduction_band_bottom_percent": {"Ga 4p": 47, "Ga 4s": 24, "Cl 3p": 18, "the rest": 11}, "shares_of_the_highest_filled_state_percent": {"Cl 3p": 59, "Ga 4s": 40, "the rest": 1}, "shares_of_the_lowest_empty_state_percent": {"Ga 4p": 44, "Ga 4s": 25, "Cl 3p": 17, "the rest": 13}}, "ground_state": {"method": "r²SCAN+rVV10", "program": "our DFT code", "energy_above_hull_meV_per_atom": 45, "magnetic_order": "none"}, "notes_on_the_results": {"notes": ["Part of Ga 4p lies far down, among the s bands, which pull its lower mark down to −15.0 eV, and can pull its centre too, which comes out at −6.76 eV, so neither is given as a value.", "The highest energy at which K 3p holds most of the states is −11.82 eV, and the next band begins 5.95 eV above that.", "The remaining notes are on the crystal's structure and ground state.", "The crystal's relaxation moved far from the starting structure."]}, "run_times": {"this_property": ["Our DFT code, r²SCAN+rVV10 single point with density of states (12 atoms, 75 k-points, 600-point k-mesh for the density of states): 31 s on 16 vCPUs (Intel Xeon)."]}}